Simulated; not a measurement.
{"formula": "HfZr2NiAg2Al3", "space_group": "Amm2", "property": "orbital make-up of the electronic states", "method": {"name": "r²SCAN, with Löwdin's projections of the states", "program": "our DFT code", "known_error": "In our tests on 61 crystals, our DFT code and VASP agreed within 0.05 eV on a centre and 1 point on a share nine times in ten, but another choice of orbitals often changes a share by 10 to 60% of itself, and typically moves a centre by 0.1 eV, or by 0.3 for an early metal's d and 0.7 for a metal's p."}, "notes": ["Our DFT code projects the states on free atoms' orbitals, made orthogonal by Löwdin's method, and our own script averages over energy, so counts and shares are approximate.", "A shell's centre is the mean energy of the middle 80% of its filled states, over all its element's atoms, and its marks are the means around their 10% and 90% points. Its count includes its share of the bonds, so a formally empty shell has one too.", "Energies are from the Fermi level, and states are counted down to −12 eV, or −17 for Hf 5d, Zr 4d and Al 3p. A shell may have gaps between its marks, so its centre is a mean and needn't be a level. Weight in a distant band can pull a mark far out, and the centre too.", "Densities of states are of both spins, and are converged to about 5%, except beside narrow peaks and in dips. Those at the Fermi level are averaged over about 0.1 eV, so beside a steep edge they take in its tail.", "The rest of the states lies in shells that aren't named, such as most elements' outer s, or in no orbital, as between the atoms. Most metals' empty p shells aren't projected on, so their neighbours' counts and shares take in part of that weight.", "These states are calculated without spin–orbit coupling, which would split Hf 5d."], "structure": {"cell": {"a": 4.087, "b": 11.522, "c": 6.729}, "sites": [["Hf", "2a", 0, 0, 0], ["Zr", "4d", 0, 0.1975, 0.41], ["Ni", "2a", 0, 0, 0.6129], ["Ag", "4e", 0.5, 0.1644, 0.1067], ["Al", "2b", 0.5, 0, 0.375], ["Al", "4e", 0.5, 0.1181, 0.725]], "relaxed_in": "r²SCAN", "starting_structure": "a calculated one from the Open Quantum Materials Database"}, "values": {"filled_shells": {"Hf 5d": {"electrons_per_atom": 3.0, "centre_eV": -2.13, "lower_mark_eV": -5.8, "upper_mark_eV": -0.3}, "Zr 4d": {"electrons_per_atom": 3.1, "centre_eV": -1.89, "lower_mark_eV": -5.5, "upper_mark_eV": -0.3}, "Ni 3d": {"electrons_per_atom": 8.8, "centre_eV": -2.52, "lower_mark_eV": -3.3, "upper_mark_eV": -1.3}, "Ag 4d": {"electrons_per_atom": 9.6, "centre_eV": -5.83, "lower_mark_eV": -6.4, "upper_mark_eV": -4.8}, "Al 3p": {"electrons_per_atom": 2.5, "centre_eV": -3.1, "lower_mark_eV": -6.6, "upper_mark_eV": -0.6}}, "states_at_the_fermi_level_per_eV_per_atom": 0.42, "mean_states_per_eV_per_atom_in_ranges_from_the_fermi_level": {"−1.5 to 0 eV": 0.71, "−0.3 to 0 eV": 0.53, "0 to 0.3 eV": 0.34, "0 to 1.5 eV": 0.54}, "shares_at_the_fermi_level_percent": {"Zr 4d": 44, "Hf 5d": 20, "Al 3p": 17, "Ag 4d": 5, "Ni 3d": 5, "the rest": 8}, "states_at_the_fermi_level_per_eV_per_atom_of_its_element": {"Hf 5d": 0.76, "Zr 4d": 0.82, "Ni 3d": 0.2, "Ag 4d": 0.099, "Al 3p": 0.21}}, "ground_state": {"method": "r²SCAN", "program": "our DFT code", "energy_above_hull_meV_per_atom": 70, "magnetic_order": "none"}, "notes_on_the_results": {"notes": ["Within 1.5 eV of the Fermi level the density of states, per eV and atom and averaged over about 0.1 eV, is highest (0.98) at +0.95 eV. It stays above half of that from +0.58 to +1.23 eV. Within 1.5 eV of the Fermi level it is lowest (0.30) at +0.45 eV."]}, "run_times": {"this_property": ["Our DFT code, r²SCAN single point with density of states (9 atoms, 324 k-points, 2,304-point k-mesh for the density of states): 46 s on 16 vCPUs (AMD EPYC)."]}}